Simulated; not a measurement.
{"formula": "Pd9Au2Zn", "space_group": "P4/mmm", "property": "Mössbauer parameters", "of": {"nucleus": "197Au"}, "method": {"name": "r²SCAN", "program": "dft", "known_error": "Those of linear gold(I) were 11 to 38% too small, and those of square-planar gold(III) up to 1.9 mm/s off, most of all where the measured one is near zero."}, "notes": ["Spin–orbit coupling is left out, which can move the gradients at and beside Au. In our tests it moved some heavy elements' by next to nothing, and Bi's in Bi₂Se₃ by over half."], "values": {"sites": {"Au": {"isomer_shift_mm_per_s": null, "quadrupole_splitting_mm_per_s": 0.06, "Vzz_1e21_V_per_m2": 0.57, "asymmetry": 0, "Vzz_axis": "along c"}}}, "structure": {"cell": {"a": 3.937, "c": 11.761}, "sites": [["Pd", "1a", 0, 0, 0], ["Pd", "2e", 0, 0.5, 0.5], ["Pd", "2g", 0, 0, 0.3288], ["Pd", "4i", 0, 0.5, 0.1584], ["Au", "2h", 0.5, 0.5, 0.3297], ["Zn", "1c", 0.5, 0.5, 0]], "relaxed_in": "r²SCAN", "starting_structure": "a calculated one from the Alexandria database"}, "ground_state": {"method": "r²SCAN", "program": "dft", "energy_above_hull_meV_per_atom": 7, "magnetic_order": "none"}, "notes_on_the_results": {"notes": ["The parameters are for atoms at rest. Velocities are for the γ ray of 77.3 keV. The splitting has the sign of eQVzz, for the ground level's tabulated quadrupole moment Q of +547 mb (Stone, IAEA, INDC(NDS)-0833, 2021).", "At Au the isomer shift comes out as +1.03 mm/s.", "By Löwdin's projections in the DFT code, Au's d orbitals hold 9.71 electrons, and dxy + dx²−y² − (dxz + dyz)/2 − dz² is 0.00, with z along the axis of Vzz. These counts move charge from anions to cations, so they compare only between sites with like neighbours, and to about 0.03 electron. A positive imbalance makes Vzz more positive, but uneven p orbitals, which aren't counted, often outweigh it.", "The isomer shift is against a source in Pt, from the density at the nucleus by a straight line that is fitted to the measured shifts of 12 sites. It misses those by nearly a fifth of their range, so the shift isn't given as a value."]}, "run_times": {"this_property": ["r²SCAN single point with electric field gradients (12 atoms, 1,014 k-points): 30 s on 4 vCPUs (AMD EPYC).", "r²SCAN single point with electric field gradients on a coarser k-mesh as a check (12 atoms, 486 k-points): 18 s on 4 vCPUs (Intel Xeon).", "r²SCAN single point (12 atoms, 486 k-points): 29 s on 4 vCPUs (AMD EPYC).", "Together these used 5.1 vCPU-minutes."]}}